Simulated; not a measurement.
{"formula": "La2Zn4GeSi3", "space_group": "P-4m2", "property": "Bader charges", "method": {"name": "r²SCAN, with Bader's analysis of the density", "program": "our DFT code", "known_error": "In our tests on over 100 crystals, our DFT code's and VASP's mean charges of an element differed by 0.01 e in the median, and by about 0.3 e at most, in perchlorates, where our DFT code's match a calculation with all the electrons."}, "notes": ["Sites are numbered by element in the order of the structure's list, and are given only where an element's atoms differ by 0.05 e or more.", "A Bader charge is not an oxidation state: in a salt it's usually smaller, and in an alloy it also counts how the atoms share the space.", "Our own script averages the atoms' charges, and gives any maximum of the density on a bond between two like atoms of a non-metal or metalloid to those atoms.", "Electrons between the atoms, as in an electride, count as an atom's unless the density has a maximum there."], "structure": {"cell": {"a": 4.388, "c": 9.908}, "sites": [["La", "2g", 0, 0.5, 0.2524], ["Zn", "1a", 0, 0, 0], ["Zn", "1b", 0.5, 0.5, 0], ["Zn", "2g", 0, 0.5, 0.6266], ["Ge", "1c", 0.5, 0.5, 0.5], ["Si", "1d", 0, 0, 0.5], ["Si", "2g", 0, 0.5, 0.8695]], "relaxed_in": "r²SCAN", "starting_structure": "a calculated one from the Alexandria database"}, "values": {"mean_charges_e": {"La": 1.53, "Zn": -0.04, "Ge": -0.62, "Si": -0.77}, "charges_of_unlike_sites_e": {"Zn1": -0.01, "Zn2": -0.01, "Zn3": -0.06, "Si1": -0.63, "Si2": -0.84}, "mean_basin_volumes_Å3": {"La": 22.2, "Zn": 15.4, "Ge": 20.6, "Si": 21.5}}, "ground_state": {"method": "r²SCAN", "program": "our DFT code", "energy_above_hull_meV_per_atom": 57, "magnetic_order": "none"}, "run_times": {"this_property": ["Our DFT code, r²SCAN single point with Bader charges (10 atoms, 486 k-points): 76 s on 4 vCPUs (Intel Xeon)."]}}